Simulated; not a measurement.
{"formula": "Ca8Sn2Bi", "space_group": "C2/m", "property": "Mössbauer parameters", "of": {"nucleus": "119Sn"}, "method": {"name": "r²SCAN", "program": "dft", "known_error": "In our tests its isomer shifts missed 27 measured ones by 0.12 mm/s on average, and its splittings were typically a quarter off, and too large for tin(II)."}, "notes": ["The parameters are for atoms at rest. Velocities are for the γ ray of 23.87 keV. The splitting has the sign of eQVzz, for the excited level's tabulated quadrupole moment Q of −132 mb (Stone, IAEA, INDC(NDS)-0833, 2021).", "The hyperfine field rests on the calculated magnetic order, leaves out its orbital and dipolar parts, and isn't given as a value. At Sb in Pd₂MnSb it was 15% too large (Phys. Rev. C 13, OSTI 7362589).", "The isomer shift is against CaSnO₃ or SnO₂, from the density at the nucleus by a straight line that is fitted to the measured shifts of 27 sites. How well it ranks similar crystals hasn't been tested.", "Spin–orbit coupling is left out, which can move the gradients at and beside Sn and Bi. In our tests it moved some heavy elements' by next to nothing, and Bi's in Bi₂Se₃ by over half.", "The gradients are those of the magnetic state, whose order, uneven filling of the orbitals or slight distortion can give a site a gradient or an asymmetry that the structure's symmetry forbids."], "caution": "The crystal's structure or ground state is in some doubt; see the notes after the results.", "values": {"sites": {"Sn": {"isomer_shift_mm_per_s": 1.84, "quadrupole_splitting_mm_per_s": -0.55, "Vzz_1e21_V_per_m2": 6.45, "asymmetry": 0.39, "Vzz_axis": "at 78° to its shortest bond (to Ca)", "contact_hyperfine_field_T": null}}}, "structure": {"cell": {"a": 20.944, "b": 5.1, "c": 7.362, "beta": 102.99}, "sites": [["Ca", "4i", 0.0958, 0, 0.452], ["Ca", "4i", 0.1629, 0, 0.989], ["Ca", "4i", 0.2767, 0, 0.6725], ["Ca", "4i", 0.4653, 0, 0.2194], ["Sn", "4i", 0.3172, 0, 0.2687], ["Bi", "2a", 0, 0, 0]], "relaxed_in": "r²SCAN", "starting_structure": "a calculated one from the Alexandria database"}, "ground_state": {"method": "r²SCAN", "program": "dft", "energy_above_hull_meV_per_atom": 98, "magnetic_order": "antiferromagnetic"}, "notes_on_the_results": {"notes": ["At Sn the calculation gives a contact hyperfine field of size 5.5 T.", "By Löwdin's projections, Sn's valence shell holds 1.46 s and 3.72 p electrons, of which the p orbital along the axis of Vzz holds 1.21 electrons, and the two across it 1.26 each on average. These counts move charge from anions to cations, so they compare only between sites with like neighbours, and to about 0.03 electron. In our tests an imbalance of under 0.2 electron followed the gradient poorly. In a few test crystals an s electron was worth about +3.6 mm/s of shift, and a p electron −0.4.", "The remaining notes are on the crystal's structure and ground state.", "Only some starts reach its moments, and DFT often gives such a metal moments that the real one lacks, so this one's may not be real."]}, "run_times": {"this_property": ["r²SCAN single point with electric field gradients, 2 runs (22 atoms, spin-polarised): 2.0 min (120 k-points) and 3.6 min (300 k-points) on 16 vCPUs (AMD EPYC).", "r²SCAN single point (22 atoms, 144 k-points, spin-polarised): 3.0 min on 16 vCPUs (AMD EPYC).", "Together these used 2.3 vCPU-hours."]}}